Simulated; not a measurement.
{"formula": "Ba2Bi2O5", "space_group": "P2_1/c", "property": "refractive index and optical absorption", "method": {"name": "r²SCAN by independent particles, moved to HSE06's gap, without excitons, local fields, phonons or spin–orbit coupling", "program": "dft", "known_error": "In our tests on 54 crystals with direct gaps over 1.2 eV, it missed the refractive index measured below the gap by 3% on average, while Abbe numbers were about a quarter too high, and absorption near the edge was often only half the measured."}, "notes": ["If p, d or f levels of Bi form a band edge, spin–orbit coupling mixes them, which can brighten a weak or forbidden transition, though not one that parity forbids, and can shrink the spread between polarisations.", "The onsets share the error of HSE06's gap. In our tests on 150 semiconductors to which it gave 1 to 4 eV, HSE06 missed the measured gap by 0.3 eV on average, and was up to about 1 eV too narrow in ionic ones.", "Coordinates of k are in the reciprocal axes of the conventional cell.", "The remaining notes are on the crystal's structure and ground state.", "With spin–orbit coupling a gap in r²SCAN is usually too narrow, so it needn't be nearer the real one than the gap without."], "caution": "Some of these results are doubtful; see the notes after them.", "values": {"refractive_index_at_long_wavelengths": 2.17, "electronic_permittivity": 4.73, "refractive_index_at_589_nm": 2.27, "refractive_index_at_589_nm_by_polarisation": {"at 26° from a": 2.21, "along b": 2.24, "at 16° from c": 2.34}, "birefringence_at_long_wavelengths": 0.097, "birefringence_at_589_nm": 0.131, "abbe_number": 17, "onset_of_direct_absorption_at_1_per_μm_eV": 3.17, "onset_above_band_gap_eV": 0.24, "onset_of_direct_absorption_at_10_per_μm_eV": 3.96, "direct_absorption_at_589_nm_per_μm": 0, "efficiency_of_an_ideal_solar_cell_0.5_μm_thick_by_direct_absorption_percent": 3.1}, "structure": {"cell": {"a": 7.415, "b": 7.545, "c": 6.166, "beta": 100.36}, "sites": [["Ba", "4e", 0.3662, 0.0758, 0.2245], ["Bi", "4e", 0.1295, 0.6199, 0.2298], ["O", "2a", 0, 0, 0], ["O", "4e", 0.3091, 0.7316, 0.961], ["O", "4e", 0.3139, 0.0875, 0.7569]], "relaxed_in": "r²SCAN", "starting_structure": "a calculated one from the Materials Project"}, "ground_state": {"method": "r²SCAN", "program": "dft", "energy_above_hull_meV_per_atom": 0, "magnetic_order": "none"}, "notes_on_the_results": {"notes": ["Every transition is moved up by 0.59 eV, which makes the least direct gap 3.00 eV, as in HSE06. The band gap in HSE06 is 2.93 eV, and without phonons nothing is absorbed between the two.", "The transition across r²SCAN's least direct gap, at the zone-boundary point k = (0.5, 0, 0), is weak: its Kane energy 2|p|²/m is 0.59 eV, as a mean over polarisations. The first transition at that point whose mean Kane energy is 1 eV or more lies 1.12 eV higher.", "Some polarisation reaches 1 per μm at 3.03 eV, and at 3.84 eV all of them do, a spread of 0.81 eV.", "Up to 10 eV, the mean ε₂, smoothed, has peaks of 5.3 at 5.0 eV, 6.1 at 5.8 eV and 6.0 at 6.4 eV.", "Sunlight (AM1.5G) offers 2.2 mA/cm² above the band gap of 2.93 eV, of which a film 500 nm thick on a mirror, with no reflection at its front, absorbs 1.3. With only the radiative loss of a perfect absorber with that gap, a film's efficiency would be 3.1%.", "Spin–orbit coupling, which is left out, narrows the least direct gap by 0.13 eV, and may move the onsets by as much.", "The remaining notes are on the crystal's structure and ground state.", "Without spin–orbit coupling, a wide gap in r²SCAN of an oxide of Bi is typically within about 10% of the measured edge of absorption."]}, "run_times": {"this_property": ["HSE06 single point with band energies (18 atoms, 36 k-points, bands at 2 k-points): 1.9 min on 16 vCPUs (Intel Xeon).", "r²SCAN single point with independent-particle optics, 2 runs (18 atoms, 60 k-points): 24 s (1 k-point for the optics, 49 empty bands) and 6.5 min (87 empty bands) on 4 vCPUs (AMD EPYC).", "Together these used 59 vCPU-minutes."]}}